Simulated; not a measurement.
{"formula": "LaRh3Ge2", "space_group": "P6/mmm", "property": "relaxed structure and formation energy", "method": {"name": "r²SCAN", "program": "dft", "known_error": "On alloys and other crystals with few anions or none in our tests, it missed measured formation enthalpies by 0.05 eV per atom and volumes by 1.5% on average. Its competing phases and elements may have used any of our builds. Put on one zero, their energies agreed within 0.13 meV per atom in nine of ten, but about one magnetic run in fifty ended in another state."}, "notes": ["A learned potential took the relaxation's first steps, and DFT finished it. No distortion of lower symmetry was looked for, except any that an order of spins or orbitals brings, so the crystal may be unstable against one.", "The hull is built from a list of measured and predicted phases of these elements, in the same method. Most of those were relaxed by a learned potential and then loosely by DFT, which in a few left the potential's cell as it was.", "In our tests the cohesive energies of 22 transition metals missed by 0.4 eV per atom on average, and a compound carries its elements' errors in proportion.", "The states at the Fermi level are averaged over about 0.1 eV.", "The formation energy is relative to double hcp La, fcc Rh and diamond Ge."], "structure": {"cell": {"a": 5.678, "c": 3.76}, "sites": [["La", "1a", 0, 0, 0], ["Rh", "3g", 0.5, 0, 0.5], ["Ge", "2c", "1/3", "2/3", 0]], "relaxed_in": "r²SCAN", "before_relaxation": {"source": "a calculated one from the Open Quantum Materials Database", "space_group": "P6/mmm", "cell": {"a": 5.698, "c": 3.815}, "sites": [["La", "1a", 0, 0, 0], ["Rh", "3g", 0.5, 0, 0.5], ["Ge", "2c", "1/3", "2/3", 0]]}}, "values": {"formation_energy_eV_per_atom": -0.89, "energy_above_hull_meV_per_atom": 21, "cohesive_energy_eV_per_atom": 5.56, "band_gap_eV": 0.0, "states_at_fermi_level_per_eV_per_atom": 0.25, "unenhanced_sommerfeld_coefficient_mJ_per_K2_per_mol_of_atoms": 0.6, "density_g_per_cm3": 9.38, "volume_Å3_per_atom": 17.5, "magnetic_order": "none", "dimensions_of_bonding": 3, "is_polar": false, "nearest_neighbours_Å": {"Rh–Ge": 2.49, "La–Ge": 3.28}, "neighbours": {"La": "6 Ge at 3.28 Å, 12 Rh at 3.41 Å and 2 La at 3.76 Å", "Rh": "4 Ge at 2.49 Å, 4 Rh at 2.84 Å and 4 La at 3.41 Å", "Ge": "6 Rh at 2.49 Å, 3 La at 3.28 Å and 3 Ge at 3.28 Å"}, "lowest_mixture_of_other_formulas": [{"formula": "LaRh6Ge4", "space_group": "P-6m2", "share_of_atoms": 0.458, "formation_energy_eV_per_atom": -0.785, "structure_is_from": "the Materials Project"}, {"formula": "LaRh2Ge", "space_group": "Cmcm", "share_of_atoms": 0.333, "formation_energy_eV_per_atom": -0.931, "structure_is_from": "OQMD"}, {"formula": "LaRh2Ge2", "space_group": "I4/mmm", "share_of_atoms": 0.208, "formation_energy_eV_per_atom": -0.967, "structure_is_from": "the Materials Project"}], "energy_above_that_mixture_meV_per_atom": -18}, "notes_on_the_results": {"notes": ["The crystal lies 21 meV per atom above another structure of this formula, one built by analogy with a form of LaRh₃Si₂, in space group Imma. That structure has a formation energy of −0.911 eV per atom and 17.4 Å³ per atom, and is listed with 12 atoms in its primitive cell. On its own mesh of k-points, that structure's gap is zero in r²SCAN.", "The relaxed crystal is itself among the listed phases, one built by analogy with a form of LaIr₃Ge₂.", "No lower state came from starting with parallel spins."]}, "run_times": {"relaxation_and_ground_state": ["The learned potential PET-MAD, first guess at the structure, which DFT may not use (6 atoms): 14 s on 4 vCPUs (Intel Xeon).", "r²SCAN single point, 5 runs (6 atoms): from 7 s (96 k-points, spin-polarised) to 12 s (360 k-points, spin-polarised, light settings) on 4 vCPUs (AMD EPYC), summing to 46 s.", "r²SCAN relaxation (6 atoms, 490 k-points, 5 steps): 11 s on 4 vCPUs (AMD EPYC).", "r²SCAN relaxation (6 atoms, 1,053 k-points, 3 steps): 8 s on 16 vCPUs (AMD EPYC).", "r²SCAN single point with band energies (6 atoms, 539 k-points, bands at 190 k-points): 13 s on 4 vCPUs (AMD EPYC).", "Together these used 7.7 vCPU-minutes."]}}